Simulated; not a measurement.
{"material": "amorphous Sb₂₀Te₆₆Se₁₄", "nominal_atomic_percent": {"Sb": 20.0, "Se": 14.0, "Te": 66.0}, "how_its_cells_were_made": "A learned potential (a NEP) cooled 6 melts of about 100 atoms (starting temperature 1200 K) at 0.7 to 2.1 K/ps, under 0.3 GPa, and another, PET-MAD, annealed them. VASP, in r²SCAN+rVV10 without spin, then relaxed each glass's atoms and volume at 0 K. The melts were cooled under a load, which was chosen to bring six trial glasses near their measured densities. So fast a quench leaves more disorder than a real glass has, and the composition may really crystallise or unmix.", "cell": "Number 4 of 6. One cell's values scatter about the glass's.", "atoms_in_the_cell": {"Sb": 20, "Se": 14, "Te": 66}, "structure": {"method": "A learned potential's quench, last relaxed in r²SCAN+rVV10 by our DFT code.", "cubic_cell_side_angstrom": 15.186, "positions_angstrom": {"Sb": [[10.21, 4.81, 11.65], [12.9, 13.86, 10.2], [10.14, 4.42, 0.7], [4.98, 12.82, 5.71], [12.89, 2.44, 4.8], [0.14, 3.5, 14.85], [4.6, 13.69, 9.4], [6.43, 10.29, 2.86], [1.84, 1.59, 11.99], [7.47, 4.33, 5.52], [13.3, 11.18, 12.94], [3.39, 1.18, 0.71], [11.79, 9.32, 8.63], [7.32, 1.78, 2.15], [7.53, 10.17, 8.25], [10.6, 1.31, 13.37], [10.83, 4.69, 7.77], [2.63, 5.59, 6.73], [0.55, 1.61, 7.87], [8.18, 7.32, 1.02]], "Se": [[9.85, 1.89, 1.32], [2.71, 3.28, 14.26], [13.13, 13.77, 12.81], [7.38, 7.95, 3.44], [10.09, 3.68, 5.49], [5.26, 11.82, 11.02], [5.97, 2.03, 15.16], [6.58, 13.48, 7.68], [7.36, 4.3, 2.87], [1.91, 5.66, 1.48], [9.13, 9.29, 10.16], [5.64, 10.33, 5.46], [14.61, 2.46, 12.52], [0.15, 2.67, 3.93]], "Te": [[1.0, 6.38, 14.13], [9.62, 0.16, 4.75], [13.73, 7.45, 15.02], [12.33, 8.99, 3.67], [11.07, 8.57, 1.01], [13.92, 11.21, 10.14], [3.35, 3.17, 3.18], [10.29, 7.42, 6.9], [14.56, 7.81, 11.71], [13.58, 12.06, 1.15], [14.55, 3.88, 9.08], [2.97, 9.61, 10.63], [1.52, 11.79, 4.24], [4.28, 1.74, 7.12], [9.22, 7.14, 13.02], [5.22, 2.68, 10.28], [12.55, 4.6, 2.26], [8.89, 14.26, 12.84], [7.95, 13.31, 3.84], [6.75, 7.4, 11.76], [4.3, 8.73, 14.79], [0.98, 8.02, 9.45], [9.99, 13.22, 9.8], [13.2, 12.43, 6.64], [7.35, 7.39, 7.46], [12.14, 14.48, 0.99], [5.35, 6.19, 0.33], [0.85, 14.9, 9.91], [9.86, 11.41, 6.9], [13.82, 9.69, 6.42], [12.11, 14.61, 3.74], [8.33, 13.84, 0.41], [1.15, 12.76, 1.6], [5.7, 13.12, 14.68], [5.44, 5.27, 12.89], [9.51, 11.38, 11.77], [4.88, 0.45, 12.07], [13.11, 0.68, 7.11], [11.36, 1.8, 10.66], [6.96, 1.64, 6.32], [1.46, 14.75, 14.21], [7.38, 9.86, 15.04], [12.11, 4.56, 13.85], [0.25, 9.5, 0.79], [12.57, 6.84, 10.0], [9.81, 11.23, 0.59], [3.26, 13.05, 12.65], [2.84, 12.15, 7.59], [0.47, 6.67, 3.36], [13.75, 4.84, 6.55], [3.34, 0.74, 4.72], [9.05, 1.75, 9.06], [0.9, 10.57, 13.48], [4.64, 6.48, 8.5], [9.71, 11.14, 4.1], [4.56, 5.09, 4.69], [4.48, 13.66, 1.9], [1.94, 7.97, 5.31], [0.18, 13.89, 5.46], [8.16, 4.44, 9.04], [11.48, 6.33, 4.21], [3.96, 9.49, 8.05], [3.79, 9.44, 2.18], [2.61, 3.67, 10.0], [0.27, 1.2, 1.8], [8.45, 3.16, 13.15]]}}, "density": {"method": "The volume that VASP's r²SCAN+rVV10 gave after the learned potential's quench.", "known_error": "It was about 4% under the measured density in 32 chalcogenide glasses and films.", "g_per_cm3": 5.67}, "thermal_conductivity": {"method": "Calculated by the harmonic theory of Allen and Feldman, in r²SCAN+rVV10 without spin, by our plane-wave PAW DFT code. That relaxed the cell's atoms again at its volume, to 0.003 eV/Å, and found its force constants by perturbation theory, at 300 eV and Γ. They were interpolated to 4×4×4 wavevectors. The long-ranged forces of the Born charges are left out in this cell, where the filled and empty levels at that k-point, which may be a defect's, lie within 0.5 eV, and the levels there are smeared by 0.05 eV. A mode's diffusivity sums its couplings to the others by the heat flux, and we gave that sum's delta function a Gaussian's standard deviation of 0.26 meV, which is four spacings of the lower half of the modes. The modes have Bose–Einstein statistics, and the structure is frozen at every temperature. Anharmonicity, the long free paths of sound waves, any electrons' heat and a film's interfaces are left out.", "known_error": "It usually reads low, and it failed its check on changes. For about 35 chalcogenide glasses and films at room temperature, it gave a median of about 0.75 of the measured value, and 0.6 to 1.15 for eight in ten. Most bulk selenides read about 0.7, as did Ge₂Sb₂Te₅, the best-measured film, while one laboratory's films and two Te-rich glasses mostly read high. It followed the changes among bulk Ge–Ga–Se glasses, but among like tellurides it did worse than assuming none. Other temperatures are unchecked, and many such glasses soften or crystallise below 600 K.", "cautions": ["Some of these results are doubtful; see the notes after them."], "at_300_k_w_per_m_k": 0.149, "along_x_y_and_z_at_300_k_w_per_m_k": [0.142, 0.143, 0.162], "by_temperature_w_per_m_k": {"100 K": 0.14, "150 K": 0.145, "200 K": 0.147, "250 K": 0.148, "300 K": 0.149, "400 K": 0.149, "500 K": 0.15, "600 K": 0.15}, "notes_on_the_results": {"cautions": ["In this cell, some interpolated modes away from Γ are imaginary, and are left out."]}}, "notes_on_the_results": {"remarks": ["2 of the 6 melts showed Bragg peaks at first, and ended amorphous only when cooled again, faster."]}, "run_times": ["r²SCAN+rVV10 relaxation, perturbation theory and Allen–Feldman sums in our DFT code (100 atoms): 3,234 s on 16 vCPUs (AMD EPYC)."]}